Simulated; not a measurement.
{"formula": "BiPO4", "space_group": "P2_1/c", "property": "point defect", "of": {"defect": "Pb on Bi's site"}, "method": {"name": "DD-RSH-CAM supercell at one k-point, with the atoms held where r²SCAN left them after a search in PBEsol, and corrected for its size", "program": "VASP 6.6.1, with our DFT code for the band gap and the permittivities, and pydefect 0.10.1 for the correction", "known_error": "Four deep acceptors' levels were 0.4 to 1.2 eV deeper than measured."}, "notes": ["Charges from +1 to −1 were calculated, in a supercell of 72 atoms whose images lie 9.5 Å apart. There, at one mean-value k-point, away from Γ, VASP relaxed nine defect structures with PBEsol, and then, with r²SCAN, the best at each charge that the defect held. A relaxation stops, often at its first step in the second functional, once it is predicted to gain under 4 meV more in the first or 8 meV in the second, and that gain is counted. One that runs out of steps may have up to 50 meV left. The size correction (after Kumagai and Oba) uses a static permittivity of 21 to 72 by axis.", "VASP then ran DD-RSH-CAM on four of the defect's structures and on the perfect cell, with the atoms held. Those are the states that were stable in r²SCAN or might become so, and the hybrid hasn't tested any other charge. The valence-band top is the perfect cell's highest level, moved by r²SCAN's step from its k-point to the true top, and the gap of 6.5 eV is DD-RSH-CAM's by our DFT code. These values leave out spin–orbit coupling, which narrows the ground state's gap by 0.70 eV. DD-RSH-CAM's share of exact exchange falls from 100% at short range to 24% at long range, which is the inverse of the crystal's electronic permittivity, and is half way between at 0.3 Å.", "Spin–orbit coupling is left out, and could move a level in the 6p shell of Pb by half an eV or more, though hardly one in its 6s shell.", "Only the nearest neighbours are listed, so longer bonds may be left out.", "In our tests on nine oxides of Zn, Cd or main-group metals, DD-RSH-CAM's gap was always wider than the measured one, by 0.7 eV on average. So this gap may be too wide, and levels may lie nearer one edge or both than is given.", "The remaining notes are on the crystal's structure and ground state.", "With spin–orbit coupling a gap in r²SCAN is usually too narrow, so it needn't be nearer the real one than the gap without."], "caution": "Some of these results are doubtful; see the notes after them.", "values": {"host_band_gap_eV": 6.49, "stable_charges": null, "transition_levels": [{"charges": "+1/-1", "above_valence_band_eV": null, "below_conduction_band_eV": null}]}, "structure": {"cell": {"a": 6.486, "b": 6.966, "c": 8.172, "beta": 126.43}, "sites": [["Bi", "4e", 0.1979, 0.1429, 0.2858], ["P", "4e", 0.315, 0.6623, 0.2018], ["O", "4e", 0.1418, 0.6577, 0.6233], ["O", "4e", 0.1814, 0.5067, 0.2393], ["O", "4e", 0.3542, 0.6014, 0.0376], ["O", "4e", 0.4072, 0.2042, 0.1155]], "relaxed_in": "r²SCAN", "starting_structure": "a calculated one from the Materials Project"}, "ground_state": {"method": "r²SCAN", "program": "our DFT code", "energy_above_hull_meV_per_atom": 0, "magnetic_order": "none"}, "notes_on_the_results": {"notes": ["The study in r²SCAN has these doubts. At a charge of +1, but for the move of the valence-band top to HSE06's, holes are bound hardly more deeply than in the perfect crystal, if at all, and may lie on the host. So that charge isn't counted. Whether a charge more positive than −1 is stable isn't known, since that turns on an energy that this method can't give. The hybrid ran only on its structures, so a level beside a charge of +1 isn't settled here either.", "As the Fermi level rises through the gap, the defect's charge seems to go from +1 to −1. (+1/−1) isn't settled, and came out 1.71 eV above the valence-band top and 4.77 eV below the conduction-band bottom. It takes more than one electron at once (negative U), and there the charge 0 lies 0.22 eV higher.", "Counting from the valence-band top, the study from r²SCAN's energies, in HSE06's gap of 5.3 eV, has (+1/−1) at 1.13 eV. That puts (+1/−1) 4.20 eV below HSE06's conduction-band bottom. Not all of that study's levels are settled.", "At a charge of −1, it has 9 O at 2.54 to 2.98 Å, where Bi had 9 O at 2.37 to 3.05 Å. At a charge of +1, it has 8 O at 2.27 to 2.51 Å, where Bi had 8 O at 2.37 to 2.70 Å.", "The remaining notes are on the crystal's structure and ground state.", "Without spin–orbit coupling, a wide gap in r²SCAN of an oxide of Bi is typically within about 10% of the measured edge of absorption."]}, "run_times": {"this_property": ["Our DFT code, r²SCAN DFPT permittivity and Born charges with their ground state (24 atoms, 36 k-points, further k-points of its own for the field's response): 30 s on 4 vCPUs (AMD EPYC).", "Our DFT code, RPA@r²SCAN dielectric matrix at one q-point with its ground state (24 atoms, 2 k-points, 1,239 empty bands, 150 eV screening cutoff): 39 s on 16 vCPUs (Intel Xeon).", "Our DFT code, DD-RSH-CAM single point (24 atoms, 3×3×3 k-mesh): 77 s on 16 vCPUs (Intel Xeon).", "Our DFT code, DD-RSH-CAM's screened stand-in single point with band energies (24 atoms, 3×3×3 k-mesh, bands at 4 k-points): 2.0 min on 16 vCPUs (Intel Xeon).", "Our DFT code, r²SCAN single point (24 atoms, 36 k-points): 11 s on 4 vCPUs (AMD EPYC).", "Our DFT code, HSE06 single point with band energies (24 atoms, 3×3×3 k-mesh, bands at 4 k-points): 81 s on 16 vCPUs (Intel Xeon).", "Our DFT code, r²SCAN single point with band energies (24 atoms, 72 k-points, bands at 4 k-points): 9 s on 16 vCPUs (Intel Xeon).", "Our DFT code, r²SCAN DFPT Γ-point phonons, permittivity and Born charges with their ground state (24 atoms, 36 k-points, further k-points of its own for the field's response): 58 s on 16 vCPUs (AMD EPYC).", "pydefect, finite-size charge corrections, 19 runs: 2 to 10 s each on 4 vCPUs, summing to 66 s.", "Its runs, timed or not, include those on the perfect crystal, and the semilocal search for the defect's structures."]}}